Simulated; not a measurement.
{"formula": "Sc10Ga3Bi3", "space_group": "P-62m", "property": "Bader charges", "method": {"name": "r²SCAN, with Bader's analysis of an all-electron density by linearised augmented plane waves (LAPW), on the structure that was relaxed by PAW", "program": "The DFT code, after a first analysis in the DFT code", "known_error": "LAPW is used since a first analysis by PAW showed a very flat density between the atoms. There a small change of the density can create, remove or multiply the electrons outside the atoms, and the DFT code warns that even a small error or strain can change an atom's charge by over 1 e. We give no figure for LAPW's own error, and these values are for one functional, one volume and one k-mesh, and for its default basis. A larger basis can still change or remove a faint maximum."}, "notes": ["Sites are numbered by element in the order of the structure's list, and are given only where an element's atoms differ by 0.05 e or more.", "A Bader charge is not an oxidation state: in a salt it's usually smaller, and in an alloy it also counts how the atoms share the space.", "Our own script averages the atoms' charges, and gives any maximum of the density on a bond between two like atoms of a non-metal or metalloid to those atoms.", "Electrons between the atoms, as in an electride, count as an atom's unless the density has a maximum there.", "The values leave out spin–orbit coupling."], "caution": "The crystal's structure or ground state is in some doubt; see the notes after the results.", "structure": {"cell": {"a": 8.286, "c": 6.086}, "sites": [["Sc", "3f", 0.2388, 0, 0], ["Sc", "3g", 0.7663, 0, 0.5], ["Sc", "4h", "1/3", "2/3", 0.2327], ["Ga", "3f", 0.61, 0, 0], ["Bi", "3g", 0.3994, 0, 0.5]], "relaxed_in": "r²SCAN", "starting_structure": "a calculated one from the Alexandria database"}, "values": {"mean_charges_e": {"Sc": 1.27, "Ga": -2.27, "Bi": -1.95}, "charges_of_unlike_sites_e": {"Sc1": 1.31, "Sc2": 1.11, "Sc3": 1.35}, "mean_basin_volumes_Å3": {"Sc": 14.7, "Ga": 33.7, "Bi": 37.9}}, "ground_state": {"method": "r²SCAN", "program": "dft", "energy_above_hull_meV_per_atom": 9, "magnetic_order": "ferromagnetic", "kind_of_order_is_decided_in_this_method": false}, "notes_on_the_results": {"notes": ["LAPW finds under 0.02 electrons per formula unit in maxima of the density that belong to no atom, but a small change of the density could enlarge them.", "A run by PAW on the same build, with a cutoff of 700 eV, has no electrons outside the atoms, and the same charges within 0.01 e.", "The LAPW run was spin-polarised, and its cell of 16 atoms ended with an absolute magnetisation of 1.15 μB, for the first analysis's 1.04. Its warning lost_moment compares with the moments that it began with.", "The remaining notes are on the crystal's structure and ground state.", "The magnetic order is undecided, since the lowest states are too close to rank with confidence. DFT often gives a metal weak moments that the real one lacks, so this one's may not be real."]}, "run_times": {"this_property": ["r²SCAN single point with Bader charges (16 atoms, 288 k-points, spin-polarised): 78 s on 16 vCPUs (AMD EPYC).", "r²SCAN all-electron LAPW single point with Bader charges (16 atoms, 288 k-points, spin-polarised): 26 min on 4 vCPUs (Intel Xeon).", "r²SCAN single point with Bader charges (16 atoms, 288 k-points, spin-polarised, 700 eV cutoff): 4.5 min on 4 vCPUs (Intel Xeon).", "Together these used 2.4 vCPU-hours."]}}